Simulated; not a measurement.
{"formula": "NiScPa2S5", "space_group": "Cmc2_1", "property": "band gap", "method": {"name": "HSE06, without phonons or spin–orbit coupling", "program": "dft", "known_error": "In our tests HSE06 left no gap in two magnets that are measured to have one of about 1 eV or more."}, "notes": ["The calculation keeps the crystal's symmetry, so it could miss a gap that needs orbitals or charges to order, or atoms to pair.", "The remaining notes are on the crystal's structure and ground state.", "Few compounds of Pa have been made, so a missing competing phase is likelier than usual.", "A partly filled 5f shell has several states in r²SCAN, and a calculation can end in one that is up to 0.1 eV per atom above the lowest, with another gap and another ranking of the magnetic orders. In our tests, r²SCAN's volumes for metals with moments on uranium, plutonium or americium ran from 6% too small to 15% too large.", "The ground state's moments on protactinium are the spins alone, without the orbital moments that spin–orbit coupling brings. The real moments on protactinium, and their order, may be quite different, and in many such metals they vanish.", "DFT can miss strong correlation in the 5f bands of protactinium, so the real states at the Fermi level may be quite different.", "r²SCAN can give a metal moments that are too large, or that the real one lacks, and can choose the wrong order."], "caution": "Some of these results are doubtful; see the notes after them.", "values": {"band_gap_eV": 0.0, "sizes_of_the_largest_moments_within_atomic_spheres_μB": {"Pa": 0.88}}, "structure": {"cell": {"a": 3.665, "b": 15.814, "c": 11.587}, "sites": [["Ni", "4a", 0, 0.0547, 0], ["Sc", "4a", 0, 0.325, 0.3942], ["Pa", "4a", 0, 0.3803, 0.7174], ["Pa", "4a", 0, 0.3883, 0.0688], ["S", "4a", 0, 0.0051, 0.667], ["S", "4a", 0, 0.1602, 0.3954], ["S", "4a", 0, 0.1895, 0.0517], ["S", "4a", 0, 0.1953, 0.7343], ["S", "4a", 0, 0.4856, 0.4026]], "relaxed_in": "r²SCAN", "starting_structure": "a calculated one from the Alexandria database"}, "ground_state": {"method": "r²SCAN", "program": "dft", "energy_above_hull_meV_per_atom": 24, "band_gap_eV": 0.0, "band_gap_with_spin_orbit_eV": 0.0, "magnetic_order": "ferrimagnetic", "kind_of_order_is_decided_in_this_method": false}, "notes_on_the_results": {"notes": ["Neither spin has a gap at the Fermi level in HSE06.", "HSE06's state is the lower of two that were found with the d or f orbitals filled differently, by 6 meV per atom.", "The remaining notes are on the crystal's structure and ground state.", "The magnetic order is undecided, since the lowest states are too close to rank with confidence.", "Spin–orbit coupling takes the ground state's density of states at the Fermi level from 0.48 to 0.61 per eV per atom."]}, "run_times": {"this_property": ["HSE06 single point with band energies (18 atoms, 81 k-points, bands at 9 k-points, spin-polarised): 79 min on 16 vCPUs (Intel Xeon).", "HSE06 single point with band energies (18 atoms, 81 k-points, bands at 9 k-points, spin-polarised): 49 min on 32 vCPUs (Intel Xeon).", "PBEsol+U single point, 4 runs (18 atoms, 10 k-points, spin-polarised): 48 s to 3.3 min each on 4 vCPUs (Intel Xeon), summing to 7.6 min.", "PBEsol+U search for the lowest filling of the orbitals (18 atoms, 10 k-points, spin-polarised, light settings): 7.2 min on 4 vCPUs (Intel Xeon).", "Together these used 48 vCPU-hours."]}}